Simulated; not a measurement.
{"series": "cyclo[CH2CH2CH2CH2CHCH]*, on the clean faces of conductors", "what_changes": "the face", "about": "These values are gathered from the members' own records, and the series may have further members that aren't given here. A pair of members is compared in the methods that have both. The methods disagree on it if two put it in opposite orders, each by more than any stated margin, and it's otherwise too close to tell if one is within that margin. Signs are counted likewise. A percentage is null where the mean size is within the margin. Agreement between methods doesn't show that they're right.", "quantities": [{"quantity": "the energy of cyclo[CH2CH2CH2CH2CHCH](g) → cyclo[CH2CH2CH2CH2CHCH]*, in eV", "methods_and_checks": ["Plane-wave PAW DFT. rev-vdW-DF2 made the structures and vibrations, from starts that learned potentials proposed, and r²SCAN+rVV10, optB88-vdW and RPBE are single points on those structures. optB88-vdW is close kin to rev-vdW-DF2, so their agreement shows little, and RPBE has no dispersion, so it binds large fragments too weakly. A star marks what is adsorbed. Each fragment is alone in its cell on a clean face, where a film that grows is crowded and rough. Energies are electronic, with no zero-point energy unless they say so. Against 9 binding energies of H, O and small molecules on Ru, Rh and Ir, derived from measurements, the mean absolute error was 0.33 eV (29% of the mean size) in rev-vdW-DF2, 0.49 (43%) in r²SCAN+rVV10, 0.33 (29%) in optB88-vdW and 0.29 (25%) in RPBE. In rev-vdW-DF2, all of them were too strong. RPBE's error is mostly that of NH₃ and two alkanes, which it binds too weakly or not at all. In rev-vdW-DF2, 7 differences between them of over 0.2 eV (0.61 on average) were 25% off, and 100% had the right sign. So rev-vdW-DF2 missed our pass mark (0.2 eV and 25%, with differences under 50% off and 85% right in sign). Trends between faces are barely tested. No measured case had a halogen, a precursor or a large ligand, or was on Mo or a compound."], "members": [{"member": "Al₃Ti(110)", "rev-vdW-DF2": -0.58, "r²SCAN+rVV10": -0.59, "optB88-vdW": -0.65, "RPBE": 0.16}, {"member": "C49-TiSi₂(021)", "rev-vdW-DF2": -1.18, "r²SCAN+rVV10": -1.37, "optB88-vdW": -1.18, "RPBE": -0.09}, {"member": "C54-TiSi₂(111)", "rev-vdW-DF2": -0.84, "r²SCAN+rVV10": -0.91, "optB88-vdW": -0.86, "RPBE": 0.23}, {"member": "C54-TiSi₂(131)", "rev-vdW-DF2": -1.17, "r²SCAN+rVV10": -1.28, "optB88-vdW": -1.18, "RPBE": -0.04}, {"member": "Co(0001)", "rev-vdW-DF2": -1.08, "r²SCAN+rVV10": -1.29, "optB88-vdW": -0.99, "RPBE": 0.51}, {"member": "CsCl-type RuSi(110)", "rev-vdW-DF2": -0.93, "r²SCAN+rVV10": -1.04, "optB88-vdW": -0.92, "RPBE": 0.31}, {"member": "Cu(111)", "rev-vdW-DF2": -0.61, "r²SCAN+rVV10": -0.83, "optB88-vdW": -0.71, "RPBE": 0.42}, {"member": "Ir(100)", "rev-vdW-DF2": -1.78, "r²SCAN+rVV10": -2.1, "optB88-vdW": -1.74, "RPBE": -0.33}, {"member": "Ir(111)", "rev-vdW-DF2": -1.37, "r²SCAN+rVV10": -1.71, "optB88-vdW": -1.28, "RPBE": 0.11}, {"member": "Ir(211)", "rev-vdW-DF2": -2.09, "r²SCAN+rVV10": -2.48, "optB88-vdW": -2.04, "RPBE": -0.85}, {"member": "Mo(110)", "rev-vdW-DF2": -1.74, "r²SCAN+rVV10": -2.01, "optB88-vdW": -1.63, "RPBE": -0.34}, {"member": "Mo(111)", "rev-vdW-DF2": -1.61, "r²SCAN+rVV10": -1.91, "optB88-vdW": -1.52, "RPBE": -0.1}, {"member": "Mo(321)", "rev-vdW-DF2": -1.91, "r²SCAN+rVV10": -2.2, "optB88-vdW": -1.82, "RPBE": -0.64}, {"member": "Mo₃Si(110)", "rev-vdW-DF2": -0.63, "r²SCAN+rVV10": -0.69, "optB88-vdW": -0.7, "RPBE": 0.29}, {"member": "Mo₅Si₃(110)", "rev-vdW-DF2": -1.44, "r²SCAN+rVV10": -1.6, "optB88-vdW": -1.44, "RPBE": -0.33}, {"member": "Pt(111)", "rev-vdW-DF2": -1.5, "r²SCAN+rVV10": -1.84, "optB88-vdW": -1.52, "RPBE": -0.24}, {"member": "Ru(0001)", "rev-vdW-DF2": -1.47, "r²SCAN+rVV10": -1.8, "optB88-vdW": -1.37, "RPBE": 0.09}, {"member": "Ru(10-11)", "rev-vdW-DF2": -1.7, "r²SCAN+rVV10": -2.01, "optB88-vdW": -1.61, "RPBE": -0.3}, {"member": "Ru(10-15)", "rev-vdW-DF2": -1.9, "r²SCAN+rVV10": -2.2, "optB88-vdW": -1.86, "RPBE": -0.61}, {"member": "RuAl(100)", "rev-vdW-DF2": -0.84, "r²SCAN+rVV10": -0.68, "optB88-vdW": -0.95, "RPBE": 0.05}, {"member": "RuAl(110)", "rev-vdW-DF2": -1.28, "r²SCAN+rVV10": -1.41, "optB88-vdW": -1.25, "RPBE": -0.04}, {"member": "TiN(100)", "rev-vdW-DF2": -0.67, "r²SCAN+rVV10": -0.8, "optB88-vdW": -0.81, "RPBE": 0.32}, {"member": "TiSi(210)", "rev-vdW-DF2": -0.83, "r²SCAN+rVV10": -0.87, "optB88-vdW": -0.9, "RPBE": 0.08}, {"member": "Ti₅Si₃(0001)", "note": "It has no spin in r²SCAN+rVV10, which would make the slab a stronger magnet. Its energy includes rev-vdW-DF2's change with spin less the clean slab's, of -0.02 eV. It had the program's warning on its electronic state: unconfirmed state.", "rev-vdW-DF2": -1.89, "r²SCAN+rVV10": -1.98, "optB88-vdW": -1.77, "RPBE": -0.32}, {"member": "W(110)", "rev-vdW-DF2": -1.85, "r²SCAN+rVV10": -2.24, "optB88-vdW": -1.68, "RPBE": -0.47}, {"member": "hexagonal MoSi₂(10-11)", "rev-vdW-DF2": -1.4, "r²SCAN+rVV10": -1.63, "optB88-vdW": -1.39, "RPBE": -0.51}, {"member": "tetragonal MoSi₂(110)", "rev-vdW-DF2": -1.35, "r²SCAN+rVV10": -1.53, "optB88-vdW": -1.29, "RPBE": 0.01}, {"member": "tetragonal MoSi₂(112)", "rev-vdW-DF2": -1.28, "r²SCAN+rVV10": -1.46, "optB88-vdW": -1.3, "RPBE": -0.27}, {"member": "tetragonal WSi₂(112)", "rev-vdW-DF2": -1.36, "r²SCAN+rVV10": -1.56, "optB88-vdW": -1.37, "RPBE": -0.34}, {"member": "γ-TiAl(110)", "rev-vdW-DF2": -0.58, "r²SCAN+rVV10": -0.59, "optB88-vdW": -0.64, "RPBE": 0.13}], "agreement": {"margin": 0.05, "all methods but RPBE": {"on_each_member's_sign": {"agree": 30, "disagree": 0}, "on_each_pair's_order": {"agree": 381, "disagree": 10, "too_close_to_tell": 44}}, "all methods": {"on_each_member's_sign": {"agree": 15, "disagree": 11, "too_close_to_tell": 4}, "on_each_pair's_order": {"agree": 319, "disagree": 60, "too_close_to_tell": 56}}, "r²SCAN+rVV10 against rev-vdW-DF2": {"on_each_member's_sign": {"agree": 30, "disagree": 0}, "on_each_pair's_order": {"agree": 394, "disagree": 4, "too_close_to_tell": 37}, "mean_difference": -0.192, "mean_absolute_difference_as_percent_of_the_mean_size": 15.6, "mean_absolute_difference_in_changes_between_members_as_percent_of_their_mean_size": 28.0}, "optB88-vdW against rev-vdW-DF2": {"on_each_member's_sign": {"agree": 30, "disagree": 0}, "on_each_pair's_order": {"agree": 393, "disagree": 1, "too_close_to_tell": 41}, "mean_difference": 0.0163, "mean_absolute_difference_as_percent_of_the_mean_size": 4.9, "mean_absolute_difference_in_changes_between_members_as_percent_of_their_mean_size": 16.7}, "RPBE against rev-vdW-DF2": {"on_each_member's_sign": {"agree": 15, "disagree": 11, "too_close_to_tell": 4}, "on_each_pair's_order": {"agree": 330, "disagree": 44, "too_close_to_tell": 61}, "mean_difference": 1.19, "mean_absolute_difference_as_percent_of_the_mean_size": 92.0, "mean_absolute_difference_in_changes_between_members_as_percent_of_their_mean_size": 54.8}}}]}